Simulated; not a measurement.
{"formula": "La2O2(SO4)", "space_group": "I-42m", "property": "spin–orbit splittings at the band edges", "method": {"name": "r²SCAN with spin–orbit coupling", "program": "dft", "known_error": "In our tests on 11 semiconductors with no atom heavier than tellurium, r²SCAN's split-off energies were typically 5% under the measured ones (in Carrier and Wei, arXiv:cond-mat/0403409), while its gaps are usually too narrow, and its spin splittings have had only one test against measurement (Sakano et al., arXiv:1205.3005)."}, "notes": ["The bands, and so the gap, were made self-consistent with spin–orbit coupling, with no atom moved.", "Coordinates of k are in the reciprocal axes of the conventional cell.", "The remaining notes are on the crystal's structure and ground state.", "The gap in r²SCAN is typically 20 to 30% too narrow, by our tests."], "structure": {"cell": {"a": 4.233, "c": 14.929}, "sites": [["La", "4e", 0, 0, 0.3281], ["S", "2a", 0, 0, 0], ["O", "4d", 0, 0.5, 0.25], ["O", "8i", 0.1988, 0.1988, 0.0582]], "relaxed_in": "r²SCAN", "starting_structure": "a guess, made by putting other elements into another crystal's structure, and relaxing or resizing it with learned potentials"}, "values": {"r²SCAN_gap_without_the_coupling_eV": 5.39, "r²SCAN_gap_with_the_coupling_eV": 5.39, "valence_top_at": "near k = (0.31, 0.31, 0.13)", "conduction_bottom_at": "Γ", "valence_spin_splitting_meV": 1, "conduction_spin_splitting_meV": 0, "conduction_spin_splitting_coefficient_α_eV_Å": "under 0.05"}, "measured": ["Measured on La2O2SO4 (monoclinic, C2/c): band gap 5.3 eV."], "ground_state": {"method": "r²SCAN", "program": "dft", "energy_above_hull_meV_per_atom": 81, "magnetic_order": "none"}, "notes_on_the_results": {"notes": ["Without the coupling, neither edge is a threefold level that lies clear of the other bands, so no split-off energy is given.", "Spins at the valence edge: the band's two branches lie within 1 meV of each other. The edge is a valley away from the k-points at which time reversal makes them meet, so it has no linear coefficient.", "Spins at the conduction edge: the band's two branches lie within 1 meV of each other. Near Γ they have no splitting that is linear in k, or one with a coefficient under 0.05 eV Å.", "The remaining notes are on the crystal's structure and ground state.", "The crystal lies 81 meV per atom above another structure of this formula, one from the Materials Project in space group C2/c."]}, "run_times": {"this_property": ["r²SCAN+SOC single point with band energies (9 atoms, 64 k-points, with a search for the band edges over many further k-points): 13 s on 16 vCPUs (AMD EPYC)."]}}